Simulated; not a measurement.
{"subject": "A step of wet etching: the Al–As bond of AlCl₂(H₂O)–AsH₂, attacked in water by water, with 3 further water molecules", "context": "The cluster is a free molecule that stands for one site of AlAs, with no lattice to hold it. A metal starts with at most four neighbours here, fewer than it has in many solids, and so may react far more easily than its film. Its levels include its uptake of water, which is taken to be fast, so they aren't like for like with a nonmetal's. It can take up only the case's own few waters, which it shares with any second metal, so it may still have too few. The etchant is met in rinses and every aqueous bath. Clusters and etchants are crossed systematically, so this needn't be a workable etch, and one step's rate isn't a film's etch rate.", "cluster_smiles": "[OH2]->[Al:1]([Cl])([Cl])[AsH2:2]", "etchant_smiles": "[OH2:3]", "numbered_atoms": "1 is the centre, 2 leaves it, and 3 or an atom like it attacks. Protons on N, O, S and halogens are free to move, so the names are of the starting forms.", "total_charge": 0, "method": {"search": "A learned potential (OrbMol-v2), with a correction for the solvent that we fitted to DFT, searched at random for the complexes, intermediates and saddles, with protons passing directly or by way of the other molecules. It kept only paths on which the named etchant breaks the named bond, though a water may bind the centre too, and which leave the cluster's other bonds whole. So an attack by another of the molecules, on another bond or on a capping group may be faster. Most of that search ran on a quicker network that we taught to copy the potential, which then refined the lowest. A second search tried more of the waters on each metal, and other ways of sharing them and their protons, at the minima and saddles of the likelier paths, and a third did so again at those that then seemed to decide the barrier. DFT converged those that seemed clearly lower, and ωB97M-V chose among them. B3LYP-D4 binds each of a metal's ligands about 10 kJ/mol more weakly than ωB97M-V. That, and its liking for H₃O⁺, were then allowed for in choosing those forms, the paths and the side wells. All structures are closed shells, so no path by way of radicals, or of the solid's own electrons and holes, was searched.", "structures_and_vibrations": "B3LYP-D4 in PySCF, in a C-PCM continuum of water with SMD's radii (but at least 2 Å for metals), then converged the lowest candidates, followed each saddle downhill to both its ends by relaxations in short steps, and gave the vibrations, by differences of its forces. Its basis is def2-SVP on H to F, and def2-TZVP on heavier atoms without the main groups' f functions, with diffuse functions on N, chalcogens and halogens. Every structure, vibration and energy here is from DFT or beyond. ", "energies": "Final energies are single points by PySCF, in the def2-TZVPD basis with density fitting, in SMD's continuum of water at 25 °C, with SMD18's radii for Br and I and at least 2 Å for each metal. Elements past Kr have def2's scalar-relativistic core potentials, and there is no other relativity, no spin–orbit coupling and no counterpoise correction. The second continuum is C-PCM, with 1.2 times the van der Waals radii (1.32 Å for H, and at least 2.4 Å for metals) and no surface tensions. The values in a vacuum are on the same structures. There most ions with two or more negative charges don't bind their last electrons, which only the basis holds in. CCSD(T) is a composite estimate of its basis limit in a vacuum, with ωB97M-V's solvation energy added: Hartree–Fock in quadruple zeta, MP2's correlation extrapolated from triple and quadruple zeta (both by PySCF), and Psi4's DLPNO-CCSD(T) less its local MP2 in triple zeta, with its normal cut-offs, but for a tight one on pairs and looser ones on triples. The bases are jun-cc-pV(n+d)Z for H, B to F and Al to Cl, cc-pwCVnZ for the d block, and aug-cc-pwCVnZ less its highest diffuse shell for the heavier p block, with core potentials from Cu on. The d block's outer cores and the heavier p block's d shells are correlated, and other cores are frozen. On 14 small reactions of ours, the local approximation was 0.014 eV (0.6% of their mean size) from canonical CCSD(T) on average, and at most 0.04 eV (3%), and bound every complex a little too weakly.", "charges_and_bond_orders": "Charges, Wiberg's bond orders (both in intrinsic atomic orbitals) and frontier levels are ωB97M-V's in SMD. Atoms are numbered by their lines in that point's own structure, and angles are in degrees.", "free_energies": "A free energy adds to each method's energy the zero-point and thermal terms of a rigid rotor and harmonic oscillator, with Grimme's free-rotor entropy for soft modes, at 1 mol/L. Each state is the lowest arrangement that was found for it, with no symmetry number or entropy of conformers, so values are for one bond. Changes of conformer and of hydrogen bonds, the moves of protons away from an intermediate's centre or within the reactants' and products' complexes, and a metal's uptake of water are all taken to be fast.", "barriers_and_rates": "The barrier is the largest rise in free energy along the path, from the separate reactants, their complex, or any intermediate that is reached before that rise's top. B3LYP-D4, with estimated thermal terms, judges which minima off the path are so reached. But where such a minimum seemed deep enough to raise the barrier, and its way in lay within about 30 kJ/mol of that top, ωB97M-V at 25 °C settles it for all methods. Every method's barrier is along the path that is lowest by ωB97M-V, which needn't be its own lowest. Rates are Eyring's, with no tunnelling or recrossing. The continuum is that of pure water at 25 °C at every temperature, which is a rough stand-in for a hot or concentrated bath, and its own entropy is counted in the energy. Bringing molecules together costs a gas's entropy here, so a barrier from the separate reactants probably grows too fast with temperature, by roughly 15 kJ/mol in 100 K, and these rates give no reliable activation energy."}, "known_errors": "These calculations missed their check against measurements, in every method. On 31 measured rates of molecules in water, ωB97M-V's barriers are 13 kJ/mol (17%) off on average, which is over a hundredfold in rate. It orders 49 of 53 clearly different pairs of molecules' rates rightly, but its differences are about as far off as the measured ones are large. Against 19 etch rates of Si, Ge and their compounds, each taken as one site's barrier, it's 27 kJ/mol (30%) off, and orders only 16 of 21 clear pairs rightly, so it doesn't predict selectivities. Its 22 activation energies are 30 kJ/mol (51%) too low on average. No molecule tested an oxidation, fluoride's attack on Si, or any bond of Si or Ge but Si–O, and nothing tested HfO₂, ZrO₂, a low-k film or any III–V compound but AlN. For metals, ωB97M-V's barriers are 15 kJ/mol (29%) too low on average for eight exchanges on dissolved Al and Ga. Against nine etch rates of metals' oxides they are 44 (54%) too low, and order only 8 of 14 clear pairs rightly. In our own tests, three new searches in place of the one, with an earlier and less thorough way of following them up, moved 102 barriers by 4 kJ/mol (6%) on average, 13 of them by over 10, and by at most 26. Converging and vibrating the structures again in a triple-zeta basis on every atom moved 21 smaller cases' barriers by 1.2 kJ/mol (1.4%) on average, and by at most 4. The forces leave out the grid's response. Adding it, on a finer grid, moved 34 structures' free energies by 0.3 kJ/mol on average (0.4% of a typical barrier), and by at most 3.", "separate_reactants": {"about": "The zero of every level is the cluster alone at 1 mol/L, and the etchant together with its waters at 13.8 mol/L, which is pure water's 55.3 shared among such clusters, each in the continuum. Its metal has taken up no more water there, so the other levels include any that it then binds.", "cluster": {"centre": "Al2", "centre's_charge": 0.99, "centre's_neighbours": [{"atoms": "Al2–As5", "group": "AsH₂, which leaves", "length_ang": 2.432, "bond_order": 0.9, "charge": -0.24}, {"atoms": "Al2–O1", "group": "OH₂", "length_ang": 1.892, "bond_order": 0.38, "charge": -0.7, "hydrogen_bonds_accepted": 0, "angle_from_the_leaving_atom": 106}, {"atoms": "Al2–Cl3", "group": "Cl", "length_ang": 2.174, "bond_order": 0.79, "charge": -0.47, "hydrogen_bonds_accepted": 0, "angle_from_the_leaving_atom": 114}, {"atoms": "Al2–Cl4", "group": "Cl", "length_ang": 2.169, "bond_order": 0.79, "charge": -0.47, "hydrogen_bonds_accepted": 0, "angle_from_the_leaving_atom": 120}], "highest_filled_eV": -8.731, "lowest_empty_eV": 0.503}, "etchant_with_its_waters": {"molecules": "4 H₂O", "highest_filled_eV": -11.552}}, "mechanism": "hydrolysis, in which the metal's uptake of water isn't counted as a step of its own", "lowest_path_found": [{"point": "the reactants' complex", "molecules": "AlAsH₄OCl₂ + 4 H₂O", "free_energy_at_25_C_kJ_per_mol": {"ωB97M-V": -7.1, "PBE0-D3(BJ)": -16.9, "r²SCAN-D4": -15.2, "LC-ωPBE-D3(BJ)": -11.4, "ωB97M-V in C-PCM": -14.2}, "energy_without_thermal_terms_by_ωB97M-V_kJ_per_mol": -56.8, "centre": "Al2", "centre's_charge": 0.99, "centre's_neighbours": [{"atoms": "Al2–As5", "group": "AsH₂, which leaves", "length_ang": 2.443, "bond_order": 0.85, "charge": -0.27}, {"atoms": "Al2–O1", "group": "OH₂", "length_ang": 1.832, "bond_order": 0.43, "charge": -0.77, "hydrogen_bonds_accepted": 0, "angle_from_the_leaving_atom": 109}, {"atoms": "Al2–Cl3", "group": "Cl", "length_ang": 2.178, "bond_order": 0.78, "charge": -0.48, "hydrogen_bonds_accepted": 0, "angle_from_the_leaving_atom": 117}, {"atoms": "Al2–Cl4", "group": "Cl", "length_ang": 2.178, "bond_order": 0.78, "charge": -0.48, "hydrogen_bonds_accepted": 0, "angle_from_the_leaving_atom": 112}]}, {"point": "saddle 1", "what": "Between the two ends of its descents, H16 moves from O7 to As5.", "unstable_mode_per_cm": "1082i", "that_mode_mostly_changes": ["O7–H16", "As5–H16"], "free_energy_at_25_C_kJ_per_mol": {"ωB97M-V": 35.0, "PBE0-D3(BJ)": 17.7, "r²SCAN-D4": 13.3, "LC-ωPBE-D3(BJ)": 20.6, "ωB97M-V in C-PCM": 35.0}, "energy_without_thermal_terms_by_ωB97M-V_kJ_per_mol": -6.1, "centre": "Al2", "centre's_charge": 1.03, "centre's_neighbours": [{"atoms": "Al2–As5", "group": "AsH₃, which leaves", "length_ang": 2.457, "bond_order": 0.73, "charge": 0.03}, {"atoms": "Al2–O1", "group": "OH", "length_ang": 1.761, "bond_order": 0.56, "charge": -0.91, "hydrogen_bonds_accepted": 2, "angle_from_the_leaving_atom": 102}, {"atoms": "Al2–Cl3", "group": "Cl", "length_ang": 2.175, "bond_order": 0.78, "charge": -0.47, "hydrogen_bonds_accepted": 0, "angle_from_the_leaving_atom": 110}, {"atoms": "Al2–Cl4", "group": "Cl", "length_ang": 2.174, "bond_order": 0.79, "charge": -0.47, "hydrogen_bonds_accepted": 0, "angle_from_the_leaving_atom": 113}], "other_changing_bonds": [{"atoms": "As5–H16", "length_ang": 1.714, "bond_order": 0.61}, {"atoms": "O7–H16", "length_ang": 1.326, "bond_order": 0.33}]}, {"point": "intermediate 1", "what": "an intermediate with the bond whole, and no new group other than water on the metal", "molecules": "AlAsH₈O₃Cl₂ + 2 H₂O", "free_energy_at_25_C_kJ_per_mol": {"ωB97M-V": -50.4, "PBE0-D3(BJ)": -34.9, "r²SCAN-D4": -48.7, "LC-ωPBE-D3(BJ)": -48.4, "ωB97M-V in C-PCM": -56.5}, "energy_without_thermal_terms_by_ωB97M-V_kJ_per_mol": -99.9, "centre": "Al2", "centre's_charge": 1.13, "centre's_neighbours": [{"atoms": "Al2–As5", "group": "AsH₃, which leaves", "length_ang": 2.943, "bond_order": 0.32, "charge": 0.23}, {"atoms": "Al2–O1", "group": "OH₂", "length_ang": 1.954, "bond_order": 0.35, "charge": -0.73, "hydrogen_bonds_accepted": 0, "angle_from_the_leaving_atom": 80}, {"atoms": "Al2–Cl3", "group": "Cl", "length_ang": 2.28, "bond_order": 0.64, "charge": -0.55, "hydrogen_bonds_accepted": 0, "angle_from_the_leaving_atom": 84}, {"atoms": "Al2–Cl4", "group": "Cl", "length_ang": 2.295, "bond_order": 0.63, "charge": -0.55, "hydrogen_bonds_accepted": 0, "angle_from_the_leaving_atom": 85}, {"atoms": "Al2–O8", "group": "OH₂", "length_ang": 1.981, "bond_order": 0.33, "charge": -0.71, "hydrogen_bonds_accepted": 0, "angle_from_the_leaving_atom": 81}, {"atoms": "Al2–O9", "group": "OH", "length_ang": 1.796, "bond_order": 0.53, "charge": -0.95, "hydrogen_bonds_accepted": 1, "angle_from_the_leaving_atom": 173}]}, {"point": "saddle 2", "what": "Between the two ends of its descents, Al2–As5 breaks.", "unstable_mode_per_cm": "24i", "that_mode_mostly_changes": ["Al2–As5"], "free_energy_at_25_C_kJ_per_mol": {"ωB97M-V": -57.0, "PBE0-D3(BJ)": -41.2, "r²SCAN-D4": -57.5, "LC-ωPBE-D3(BJ)": -52.1, "ωB97M-V in C-PCM": -68.0}, "energy_without_thermal_terms_by_ωB97M-V_kJ_per_mol": -97.1, "note": "By ωB97M-V, with the thermal terms, it lies under a neighbouring minimum, and so is no barrier from that side.", "centre": "Al2", "centre's_charge": 1.2, "centre's_neighbours": [{"atoms": "Al2–As5", "group": "AsH₃, which leaves", "length_ang": 3.372, "bond_order": 0.16, "charge": 0.17}, {"atoms": "Al2–O1", "group": "OH", "length_ang": 1.778, "bond_order": 0.56, "charge": -0.93, "hydrogen_bonds_accepted": 1, "angle_from_the_leaving_atom": 84}, {"atoms": "Al2–Cl3", "group": "Cl", "length_ang": 2.299, "bond_order": 0.63, "charge": -0.56, "hydrogen_bonds_accepted": 0, "angle_from_the_leaving_atom": 78}, {"atoms": "Al2–Cl4", "group": "Cl", "length_ang": 2.276, "bond_order": 0.64, "charge": -0.55, "hydrogen_bonds_accepted": 0, "angle_from_the_leaving_atom": 84}, {"atoms": "Al2–O6", "group": "OH₂", "length_ang": 1.957, "bond_order": 0.34, "charge": -0.69, "hydrogen_bonds_accepted": 0, "angle_from_the_leaving_atom": 82}, {"atoms": "Al2–O8", "group": "OH₂", "length_ang": 1.876, "bond_order": 0.39, "charge": -0.73, "hydrogen_bonds_accepted": 0, "angle_from_the_leaving_atom": 173}], "other_imaginary_modes_counted_as_real_per_cm": ["7i"]}, {"point": "the products' complex", "molecules": "AlH₃O₂Cl₂ + AsH₃ + 3 H₂O", "free_energy_at_25_C_kJ_per_mol": {"ωB97M-V": -82.0, "PBE0-D3(BJ)": -77.8, "r²SCAN-D4": -88.7, "LC-ωPBE-D3(BJ)": -81.2, "ωB97M-V in C-PCM": -87.6}, "energy_without_thermal_terms_by_ωB97M-V_kJ_per_mol": -116.5, "centre": "Al2", "centre's_charge": 1.26, "centre's_neighbours": [{"atoms": "Al2–As5", "group": "AsH₃, which leaves", "length_ang": 4.589, "bond_order": 0, "charge": 0.12}, {"atoms": "Al2–O1", "group": "OH₂", "length_ang": 1.804, "bond_order": 0.45, "charge": -0.77, "hydrogen_bonds_accepted": 0}, {"atoms": "Al2–Cl3", "group": "Cl", "length_ang": 2.162, "bond_order": 0.79, "charge": -0.48, "hydrogen_bonds_accepted": 0}, {"atoms": "Al2–Cl4", "group": "Cl", "length_ang": 2.166, "bond_order": 0.78, "charge": -0.48, "hydrogen_bonds_accepted": 0}, {"atoms": "Al2–O7", "group": "OH", "length_ang": 1.74, "bond_order": 0.61, "charge": -0.94, "hydrogen_bonds_accepted": 1}]}], "net_reaction": {"about": "That bond's reaction with the neutral reagent, between separate molecules in the continuum with no explicit water, each at 1 mol/L but for water, which is pure. Against eight measured equilibria, ωB97M-V's net reactions are 28 kJ/mol (109%) too favourable for the four in which HF replaces a borate's OH, and 6 (47%) off on average for the rest.", "smiles": "O + [OH2]->[Al]([Cl])([Cl])[AsH2] >> [AsH3] + [OH][Al](<-[OH2])([Cl])[Cl]", "free_energy_at_25_C_kJ_per_mol": {"ωB97M-V": -81.6, "PBE0-D3(BJ)": -67.8, "r²SCAN-D4": -82.5, "LC-ωPBE-D3(BJ)": -74.2, "CCSD(T)": -80.0, "ωB97M-V in C-PCM": -84.1}, "energy_without_thermal_terms_by_ωB97M-V_kJ_per_mol": -62.5}, "starts_in_the_search": 9960, "doubts": ["Some of these results are doubtful; see the notes after them."], "series": ["AlCl₂(H₂O) bound to an element of group V, in which what changes is the group that leaves", "AlCl₂(H₂O)–AsH₂ with each etchant"], "structures_ang": {"the separate cluster": ["O 1.563 0.626 0.240", "Al -0.317 0.415 0.195", "Cl -1.082 2.288 -0.600", "Cl -0.775 0.290 2.311", "As -0.726 -1.506 -1.238", "H 2.083 0.505 -0.577", "H 2.002 1.318 0.768", "H -2.233 -1.429 -0.996", "H -0.516 -2.506 -0.104"], "the reactants' complex": ["O -0.349 -0.028 -1.741", "Al 1.280 -0.862 -1.826", "Cl 0.855 -2.727 -2.868", "Cl 2.481 0.438 -3.095", "As 2.199 -1.050 0.430", "O -1.832 -0.020 2.053", "O -0.298 2.384 -0.815", "O 0.407 1.578 1.707", "O -2.180 -1.188 -0.361", "H -1.088 -0.513 -1.220", "H -0.358 0.940 -1.416", "H 1.505 -2.366 0.761", "H 3.507 -1.716 0.024", "H -1.029 0.550 2.001", "H -1.658 -0.636 2.781", "H -1.170 2.808 -0.795", "H -0.062 2.217 0.130", "H 1.155 0.962 1.568", "H 0.692 2.184 2.409", "H -1.997 -2.137 -0.284", "H -2.060 -0.819 0.556"], "saddle 1": ["O -1.215 -1.216 -0.832", "Al 0.261 -1.786 -1.606", "Cl 0.681 -3.855 -1.085", "Cl 0.141 -1.596 -3.769", "As 1.969 -0.324 -0.616", "O -1.430 1.523 -0.981", "O 0.994 0.673 2.069", "O -1.050 -1.059 1.905", "O -0.213 2.833 1.071", "H -1.349 0.538 -0.933", "H -2.061 -1.607 -1.099", "H 3.307 -1.014 -0.651", "H 2.245 0.808 -1.570", "H -1.051 1.762 -1.841", "H 0.554 1.530 1.791", "H 1.558 0.281 0.934", "H 0.242 0.014 2.115", "H -0.857 -1.949 2.237", "H -1.127 -1.161 0.922", "H -0.684 2.386 0.320", "H -0.913 3.217 1.620"], "intermediate 1": ["O -1.110 0.101 0.232", "Al 0.643 0.919 0.507", "Cl 0.136 1.336 2.690", "Cl 2.902 1.238 0.761", "As 1.200 -1.802 1.478", "O -2.439 2.226 -0.682", "O -0.688 -1.909 -1.559", "O 1.099 0.062 -1.220", "O 0.164 2.480 -0.242", "H -1.163 -0.679 -0.370", "H -1.783 0.768 -0.081", "H 1.945 -2.819 0.630", "H 0.100 -2.748 1.924", "H 2.062 -1.965 2.715", "H -2.971 2.695 -0.021", "H -0.494 -2.806 -1.242", "H 2.041 -0.148 -1.330", "H -1.500 2.541 -0.544", "H 0.579 -0.740 -1.489", "H -1.200 -2.019 -2.376", "H 0.477 3.269 0.219"], "saddle 2": ["O -0.801 0.137 -0.996", "Al -0.067 -0.298 0.564", "Cl -2.001 -1.237 1.380", "Cl 2.047 -0.142 -0.264", "As 0.052 -3.401 -0.750", "O 0.776 -1.210 2.077", "O -0.094 2.376 -2.236", "O -0.145 1.326 1.498", "O 0.140 3.503 0.188", "H 0.277 -1.890 2.563", "H -1.762 0.034 -1.029", "H 1.114 -4.164 -1.536", "H -1.002 -3.543 -1.842", "H -0.602 4.114 0.314", "H -0.422 -4.637 0.005", "H -0.332 1.492 -1.828", "H 0.754 2.233 -2.683", "H -0.043 2.218 0.994", "H 0.337 1.400 2.338", "H 1.700 -1.504 2.000", "H 0.075 3.193 -0.758"], "the products' complex": ["O -0.734 0.600 0.120", "Al 1.037 0.887 -0.069", "Cl 1.775 1.482 1.874", "Cl 1.996 -0.956 -0.681", "As 1.224 -2.789 2.671", "O -1.622 -0.963 1.972", "O 1.138 2.133 -1.280", "O -0.496 1.978 -3.431", "O -2.236 0.556 -1.950", "H -1.098 -0.005 0.853", "H -1.366 0.578 -0.690", "H 1.720 -3.810 1.658", "H 2.580 -2.117 2.820", "H -0.861 -1.518 2.250", "H 0.163 2.046 -2.689", "H 2.011 2.477 -1.516", "H -1.876 -0.470 2.769", "H 1.428 -3.715 3.863", "H -0.054 1.457 -4.118", "H -1.679 1.078 -2.591", "H -3.050 1.071 -1.833"]}, "notes_on_the_results": {"doubts": ["For saddle 2: the surface is so flat that the vibrations don't confirm it as a saddle."]}, "run_times": ["search by a learned potential (OrbMol-v2) plus a model of solvation, 5 runs (12 to 21 atoms): 147 to 1,593 s each on 16 vCPUs (AMD EPYC, Intel Xeon).", "convergence of saddles, with the descents to their ends, by B3LYP-D4 in C-PCM water, in PySCF, 4 runs (21 atoms): 387 to 1,177 s each on 8 vCPUs (AMD EPYC).", "relaxation of the lowest candidates by B3LYP-D4 in C-PCM water, in PySCF, 4 runs (21 atoms): 41 to 535 s each on 8 vCPUs (AMD EPYC).", "vibrations by B3LYP-D4 in C-PCM water, in PySCF, 6 runs (21 atoms): 500 to 798 s each on 16 vCPUs (AMD EPYC, Intel Xeon).", "def2-TZVPD single points in PySCF, in four functionals in SMD water, and in ωB97M-V also in C-PCM and a vacuum, 12 runs (3 to 21 atoms): 18 to 838 s each on 4 vCPUs (AMD EPYC, Intel Xeon).", "search by a learned potential (OrbMol-v2) plus a model of solvation, 4 runs (3 to 9 atoms): 10 to 178 s each on 4 vCPUs (AMD EPYC).", "relaxation of the lowest candidates by B3LYP-D4 in C-PCM water, in PySCF, 5 runs (3 to 12 atoms): 17 to 133 s each on 4 vCPUs (AMD EPYC).", "vibrations by B3LYP-D4 in C-PCM water, in PySCF, 5 runs (3 to 12 atoms): 7 to 235 s each on 4 vCPUs (AMD EPYC, Intel Xeon)."]}